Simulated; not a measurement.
{"series": "O K edges: added H atoms in amorphous In–Ga–Zn oxides with In:Zn = 2:1", "what_changes": "Ga's share of the cations, and the rate of cooling where the members' names differ in it", "about": "These values are gathered from the members' own records, and the series may have further members that aren't given here. A pair of members is compared in the methods that have both. The methods disagree on it if two put it in opposite orders, each by more than any stated margin, and it's otherwise too close to tell if one is within that margin. Signs are counted likewise. A percentage is null where the mean size is within the margin. Agreement between methods doesn't show that they're right.", "quantities": [{"quantity": "the mean over a film of the change from the perfect film in the edge of a hydroxyl's O at charge +1, in eV", "methods_and_checks": ["Plane-wave PAW DFT in VASP 6.6.1, with the potentials In_d, Ga_d_GW, Zn, O and H, at 450 eV, in a periodic amorphous cell of about 72 metal atoms, made self-consistent at the one k-point (¼, ¼, ¼). Each run begins with a rough one in PBEsol, which in a charged cell gives a BRMIX warning, as it starts from neutral atoms. Every run is a single point at a structure that r²SCAN relaxed in our DFT code, in a cell that a learned potential had quenched. A defect's structure is a minimum from a search about one site. It needn't be the lowest there, nor its charge the stable one. The cell has one defect for about 100 O, and a uniform background cancels any charge. Its O are matched to the perfect film's by the least movement, which also names any vacant site, and a distance from the defect is from the nearest of that site and its H. The O K edge is the absorption of X-rays by one O's 1s electron, in the dipole approximation, as the mean of three polarisations. The cell is made self-consistent, without spin, with a whole 1s electron or half of one taken from that O and from the cell, in the meta-GGA r²SCAN or LAK. With that density held, the empty levels are found at four special k-points. A line's energy is its level, plus the cost in total energy of the whole hole in the same functional, plus one constant for each method, which puts crystalline ZnO's highest peak at 537.6 eV, the median of seven published spectra, which span 1.1 eV. Lines are Gaussians, 1 eV wide at half height, and there are no vibrations or excitations of a second electron. Everything is for 528 to 548 eV. The edge is where the cross-section first reaches 0.25 Mb, the mean energy is weighted by it, and a peak is a maximum that stands out by 3% of the highest. An initial-state shift is the depth of r²SCAN's 1s level with no hole, less the mean in the perfect cell. For that, the levels of the half of the atoms that lie furthest from the defect are aligned with the perfect cell's. The O is the hydroxyl's, or at a vacancy the one within 4 Å whose level the vacancy changes most, up or down. It's compared with the O at the same site of the perfect film. A film's spectrum would be the mean over all its O. The initial-state shifts aren't corrected for the charged defect's periodic images or background. In, Ga and Zn count as bonded to O within 2.65, 2.35 and 2.5 Å, and to H within 2.45, 2.2 and 2.25, and H to O within 1.3. At three sites in r²SCAN with a whole hole, a 3×3×3 mesh in place of the four k-points changed the cross-section by 1% on average, and moved the edge and peaks by at most 0.1 eV, though a faint peak can come or go. No larger cell was tried, and no second code has repeated a spectrum. Six measured peaks of crystalline β-Ga₂O₃, In₂O₃ and Mg(OH)₂ were compared with our nearest ones. On the scale that we had fixed beforehand, from the highest peaks of ZnO and MgO, r²SCAN's with a whole hole were 1.0 eV off on average, or 30% of the peaks' spacing, which misses our bar of 15%. That matched different peaks of MgO, so after seeing the spectra we set the scale here on ZnO alone. On it the miss is 0.5 eV (15%) with a whole hole in either functional, which is no fresh test. Half a hole does as well on the oxides, but gives no separate first peak in the hydroxide. The heights weren't checked, and we found no measured spectrum of a film like these or of a defect. Sites with no such form, which can be most of them, give no value. Two sites that lead to one form count once, and a quantity is over those that have it in all its methods. The methods share their atoms, so they can agree on a difference that is only the sample's scatter."], "members": [{"member": "In:Ga:Zn = 2:0:1, cooled at 30 K/ps", "note": "Over 32 values, with a standard error of about 0.06. In 10, the form leaves a lasting rearrangement of the film. In 4, the form lies over another that a wider search found at its site. In 2, the form relaxes to another structure in HSE06.", "r²SCAN, whole hole": 1.84, "r²SCAN, half a hole": 2.04, "LAK, whole hole": 1.93}, {"member": "In:Ga:Zn = 2:1:1, cooled at 10 K/ps", "note": "Over 33 values, with a standard error of about 0.06. In 7, the form leaves a lasting rearrangement of the film. In 1, the form relaxes to another structure in HSE06. In 4, the form lies over another that a wider search found at its site.", "r²SCAN, whole hole": 1.87, "r²SCAN, half a hole": 2.05, "LAK, whole hole": 1.94}, {"member": "In:Ga:Zn = 2:2:1, cooled at 10 K/ps", "note": "Over 33 values, with a standard error of about 0.08. In 10, the form leaves a lasting rearrangement of the film. In 3, the form lies over another that a wider search found at its site.", "r²SCAN, whole hole": 1.82, "r²SCAN, half a hole": 1.97, "LAK, whole hole": 1.91}, {"member": "In:Ga:Zn = 2:3:1, cooled at 10 K/ps", "note": "Over 34 values, with a standard error of about 0.06. In 9, the form leaves a lasting rearrangement of the film. In 4, the form lies over another that a wider search found at its site. In 1, the form relaxes to another structure in HSE06.", "r²SCAN, whole hole": 1.93, "r²SCAN, half a hole": 2.03, "LAK, whole hole": 2.01}], "agreement": {"margin": 0.11, "all methods": {"on_each_member's_sign": {"agree": 4, "disagree": 0}, "on_each_pair's_order": {"agree": 0, "disagree": 0, "too_close_to_tell": 6}}, "r²SCAN, half a hole against r²SCAN, whole hole": {"on_each_member's_sign": {"agree": 4, "disagree": 0}, "on_each_pair's_order": {"agree": 0, "disagree": 0, "too_close_to_tell": 6}, "mean_difference": 0.157, "mean_absolute_difference_as_percent_of_the_mean_size": 8.4, "mean_absolute_difference_in_changes_between_members_as_percent_of_their_mean_size": null}, "LAK, whole hole against r²SCAN, whole hole": {"on_each_member's_sign": {"agree": 4, "disagree": 0}, "on_each_pair's_order": {"agree": 0, "disagree": 0, "too_close_to_tell": 6}, "mean_difference": 0.0825, "mean_absolute_difference_as_percent_of_the_mean_size": 4.4, "mean_absolute_difference_in_changes_between_members_as_percent_of_their_mean_size": null}}}, {"quantity": "the mean over a film of the change from the perfect film in the mean energy of a hydroxyl's O at charge +1, in eV", "methods_and_checks": ["Plane-wave PAW DFT in VASP 6.6.1, with the potentials In_d, Ga_d_GW, Zn, O and H, at 450 eV, in a periodic amorphous cell of about 72 metal atoms, made self-consistent at the one k-point (¼, ¼, ¼). Each run begins with a rough one in PBEsol, which in a charged cell gives a BRMIX warning, as it starts from neutral atoms. Every run is a single point at a structure that r²SCAN relaxed in our DFT code, in a cell that a learned potential had quenched. A defect's structure is a minimum from a search about one site. It needn't be the lowest there, nor its charge the stable one. The cell has one defect for about 100 O, and a uniform background cancels any charge. Its O are matched to the perfect film's by the least movement, which also names any vacant site, and a distance from the defect is from the nearest of that site and its H. The O K edge is the absorption of X-rays by one O's 1s electron, in the dipole approximation, as the mean of three polarisations. The cell is made self-consistent, without spin, with a whole 1s electron or half of one taken from that O and from the cell, in the meta-GGA r²SCAN or LAK. With that density held, the empty levels are found at four special k-points. A line's energy is its level, plus the cost in total energy of the whole hole in the same functional, plus one constant for each method, which puts crystalline ZnO's highest peak at 537.6 eV, the median of seven published spectra, which span 1.1 eV. Lines are Gaussians, 1 eV wide at half height, and there are no vibrations or excitations of a second electron. Everything is for 528 to 548 eV. The edge is where the cross-section first reaches 0.25 Mb, the mean energy is weighted by it, and a peak is a maximum that stands out by 3% of the highest. An initial-state shift is the depth of r²SCAN's 1s level with no hole, less the mean in the perfect cell. For that, the levels of the half of the atoms that lie furthest from the defect are aligned with the perfect cell's. The O is the hydroxyl's, or at a vacancy the one within 4 Å whose level the vacancy changes most, up or down. It's compared with the O at the same site of the perfect film. A film's spectrum would be the mean over all its O. The initial-state shifts aren't corrected for the charged defect's periodic images or background. In, Ga and Zn count as bonded to O within 2.65, 2.35 and 2.5 Å, and to H within 2.45, 2.2 and 2.25, and H to O within 1.3. At three sites in r²SCAN with a whole hole, a 3×3×3 mesh in place of the four k-points changed the cross-section by 1% on average, and moved the edge and peaks by at most 0.1 eV, though a faint peak can come or go. No larger cell was tried, and no second code has repeated a spectrum. Six measured peaks of crystalline β-Ga₂O₃, In₂O₃ and Mg(OH)₂ were compared with our nearest ones. On the scale that we had fixed beforehand, from the highest peaks of ZnO and MgO, r²SCAN's with a whole hole were 1.0 eV off on average, or 30% of the peaks' spacing, which misses our bar of 15%. That matched different peaks of MgO, so after seeing the spectra we set the scale here on ZnO alone. On it the miss is 0.5 eV (15%) with a whole hole in either functional, which is no fresh test. Half a hole does as well on the oxides, but gives no separate first peak in the hydroxide. The heights weren't checked, and we found no measured spectrum of a film like these or of a defect. Sites with no such form, which can be most of them, give no value. Two sites that lead to one form count once, and a quantity is over those that have it in all its methods. The methods share their atoms, so they can agree on a difference that is only the sample's scatter."], "members": [{"member": "In:Ga:Zn = 2:0:1, cooled at 30 K/ps", "note": "Over 32 values, with a standard error of about 0.04. In 10, the form leaves a lasting rearrangement of the film. In 4, the form lies over another that a wider search found at its site. In 2, the form relaxes to another structure in HSE06.", "r²SCAN, whole hole": 1.02, "r²SCAN, half a hole": 1.5, "LAK, whole hole": 1.04}, {"member": "In:Ga:Zn = 2:1:1, cooled at 10 K/ps", "note": "Over 33 values, with a standard error of about 0.03. In 7, the form leaves a lasting rearrangement of the film. In 1, the form relaxes to another structure in HSE06. In 4, the form lies over another that a wider search found at its site.", "r²SCAN, whole hole": 0.97, "r²SCAN, half a hole": 1.42, "LAK, whole hole": 0.99}, {"member": "In:Ga:Zn = 2:2:1, cooled at 10 K/ps", "note": "Over 33 values, with a standard error of about 0.03. In 10, the form leaves a lasting rearrangement of the film. In 3, the form lies over another that a wider search found at its site.", "r²SCAN, whole hole": 0.93, "r²SCAN, half a hole": 1.36, "LAK, whole hole": 0.95}, {"member": "In:Ga:Zn = 2:3:1, cooled at 10 K/ps", "note": "Over 34 values, with a standard error of about 0.05. In 9, the form leaves a lasting rearrangement of the film. In 4, the form lies over another that a wider search found at its site. In 1, the form relaxes to another structure in HSE06.", "r²SCAN, whole hole": 0.93, "r²SCAN, half a hole": 1.36, "LAK, whole hole": 0.95}], "agreement": {"margin": 0.07, "all methods": {"on_each_member's_sign": {"agree": 4, "disagree": 0}, "on_each_pair's_order": {"agree": 2, "disagree": 0, "too_close_to_tell": 4}}, "r²SCAN, half a hole against r²SCAN, whole hole": {"on_each_member's_sign": {"agree": 4, "disagree": 0}, "on_each_pair's_order": {"agree": 2, "disagree": 0, "too_close_to_tell": 4}, "mean_difference": 0.448, "mean_absolute_difference_as_percent_of_the_mean_size": 46.5, "mean_absolute_difference_in_changes_between_members_as_percent_of_their_mean_size": null}, "LAK, whole hole against r²SCAN, whole hole": {"on_each_member's_sign": {"agree": 4, "disagree": 0}, "on_each_pair's_order": {"agree": 2, "disagree": 0, "too_close_to_tell": 4}, "mean_difference": 0.02, "mean_absolute_difference_as_percent_of_the_mean_size": 2.1, "mean_absolute_difference_in_changes_between_members_as_percent_of_their_mean_size": null}}}, {"quantity": "the mean over a film of the edge of a hydroxyl's O at charge +1, in eV", "methods_and_checks": ["Plane-wave PAW DFT in VASP 6.6.1, with the potentials In_d, Ga_d_GW, Zn, O and H, at 450 eV, in a periodic amorphous cell of about 72 metal atoms, made self-consistent at the one k-point (¼, ¼, ¼). Each run begins with a rough one in PBEsol, which in a charged cell gives a BRMIX warning, as it starts from neutral atoms. Every run is a single point at a structure that r²SCAN relaxed in our DFT code, in a cell that a learned potential had quenched. A defect's structure is a minimum from a search about one site. It needn't be the lowest there, nor its charge the stable one. The cell has one defect for about 100 O, and a uniform background cancels any charge. Its O are matched to the perfect film's by the least movement, which also names any vacant site, and a distance from the defect is from the nearest of that site and its H. The O K edge is the absorption of X-rays by one O's 1s electron, in the dipole approximation, as the mean of three polarisations. The cell is made self-consistent, without spin, with a whole 1s electron or half of one taken from that O and from the cell, in the meta-GGA r²SCAN or LAK. With that density held, the empty levels are found at four special k-points. A line's energy is its level, plus the cost in total energy of the whole hole in the same functional, plus one constant for each method, which puts crystalline ZnO's highest peak at 537.6 eV, the median of seven published spectra, which span 1.1 eV. Lines are Gaussians, 1 eV wide at half height, and there are no vibrations or excitations of a second electron. Everything is for 528 to 548 eV. The edge is where the cross-section first reaches 0.25 Mb, the mean energy is weighted by it, and a peak is a maximum that stands out by 3% of the highest. An initial-state shift is the depth of r²SCAN's 1s level with no hole, less the mean in the perfect cell. For that, the levels of the half of the atoms that lie furthest from the defect are aligned with the perfect cell's. The O is the hydroxyl's, or at a vacancy the one within 4 Å whose level the vacancy changes most, up or down. It's compared with the O at the same site of the perfect film. A film's spectrum would be the mean over all its O. The initial-state shifts aren't corrected for the charged defect's periodic images or background. In, Ga and Zn count as bonded to O within 2.65, 2.35 and 2.5 Å, and to H within 2.45, 2.2 and 2.25, and H to O within 1.3. At three sites in r²SCAN with a whole hole, a 3×3×3 mesh in place of the four k-points changed the cross-section by 1% on average, and moved the edge and peaks by at most 0.1 eV, though a faint peak can come or go. No larger cell was tried, and no second code has repeated a spectrum. Six measured peaks of crystalline β-Ga₂O₃, In₂O₃ and Mg(OH)₂ were compared with our nearest ones. On the scale that we had fixed beforehand, from the highest peaks of ZnO and MgO, r²SCAN's with a whole hole were 1.0 eV off on average, or 30% of the peaks' spacing, which misses our bar of 15%. That matched different peaks of MgO, so after seeing the spectra we set the scale here on ZnO alone. On it the miss is 0.5 eV (15%) with a whole hole in either functional, which is no fresh test. Half a hole does as well on the oxides, but gives no separate first peak in the hydroxide. The heights weren't checked, and we found no measured spectrum of a film like these or of a defect. Sites with no such form, which can be most of them, give no value. Two sites that lead to one form count once, and a quantity is over those that have it in all its methods. The methods share their atoms, so they can agree on a difference that is only the sample's scatter."], "members": [{"member": "In:Ga:Zn = 2:0:1, cooled at 30 K/ps", "note": "Over 32 values, with a standard error of about 0.07. In 10, the form leaves a lasting rearrangement of the film. In 4, the form lies over another that a wider search found at its site. In 2, the form relaxes to another structure in HSE06.", "r²SCAN, whole hole": 533.25, "r²SCAN, half a hole": 533.28, "LAK, whole hole": 533.3}, {"member": "In:Ga:Zn = 2:1:1, cooled at 10 K/ps", "note": "Over 33 values, with a standard error of about 0.08. In 7, the form leaves a lasting rearrangement of the film. In 1, the form relaxes to another structure in HSE06. In 4, the form lies over another that a wider search found at its site.", "r²SCAN, whole hole": 533.49, "r²SCAN, half a hole": 533.58, "LAK, whole hole": 533.51}, {"member": "In:Ga:Zn = 2:2:1, cooled at 10 K/ps", "note": "Over 33 values, with a standard error of about 0.09. In 10, the form leaves a lasting rearrangement of the film. In 3, the form lies over another that a wider search found at its site.", "r²SCAN, whole hole": 533.54, "r²SCAN, half a hole": 533.63, "LAK, whole hole": 533.59}, {"member": "In:Ga:Zn = 2:3:1, cooled at 10 K/ps", "note": "Over 34 values, with a standard error of about 0.07. In 9, the form leaves a lasting rearrangement of the film. In 4, the form lies over another that a wider search found at its site. In 1, the form relaxes to another structure in HSE06.", "r²SCAN, whole hole": 533.67, "r²SCAN, half a hole": 533.76, "LAK, whole hole": 533.72}], "agreement": {"margin": 0.13, "all methods": {"on_each_member's_sign": {"agree": 4, "disagree": 0}, "on_each_pair's_order": {"agree": 4, "disagree": 0, "too_close_to_tell": 2}}, "r²SCAN, half a hole against r²SCAN, whole hole": {"on_each_member's_sign": {"agree": 4, "disagree": 0}, "on_each_pair's_order": {"agree": 4, "disagree": 0, "too_close_to_tell": 2}, "mean_difference": 0.075, "mean_absolute_difference_as_percent_of_the_mean_size": 0.0, "mean_absolute_difference_in_changes_between_members_as_percent_of_their_mean_size": 13.7}, "LAK, whole hole against r²SCAN, whole hole": {"on_each_member's_sign": {"agree": 4, "disagree": 0}, "on_each_pair's_order": {"agree": 4, "disagree": 0, "too_close_to_tell": 2}, "mean_difference": 0.0425, "mean_absolute_difference_as_percent_of_the_mean_size": 0.0, "mean_absolute_difference_in_changes_between_members_as_percent_of_their_mean_size": 6.9}}}, {"quantity": "the mean over a film of the mean energy of a hydroxyl's O at charge +1, in eV", "methods_and_checks": ["Plane-wave PAW DFT in VASP 6.6.1, with the potentials In_d, Ga_d_GW, Zn, O and H, at 450 eV, in a periodic amorphous cell of about 72 metal atoms, made self-consistent at the one k-point (¼, ¼, ¼). Each run begins with a rough one in PBEsol, which in a charged cell gives a BRMIX warning, as it starts from neutral atoms. Every run is a single point at a structure that r²SCAN relaxed in our DFT code, in a cell that a learned potential had quenched. A defect's structure is a minimum from a search about one site. It needn't be the lowest there, nor its charge the stable one. The cell has one defect for about 100 O, and a uniform background cancels any charge. Its O are matched to the perfect film's by the least movement, which also names any vacant site, and a distance from the defect is from the nearest of that site and its H. The O K edge is the absorption of X-rays by one O's 1s electron, in the dipole approximation, as the mean of three polarisations. The cell is made self-consistent, without spin, with a whole 1s electron or half of one taken from that O and from the cell, in the meta-GGA r²SCAN or LAK. With that density held, the empty levels are found at four special k-points. A line's energy is its level, plus the cost in total energy of the whole hole in the same functional, plus one constant for each method, which puts crystalline ZnO's highest peak at 537.6 eV, the median of seven published spectra, which span 1.1 eV. Lines are Gaussians, 1 eV wide at half height, and there are no vibrations or excitations of a second electron. Everything is for 528 to 548 eV. The edge is where the cross-section first reaches 0.25 Mb, the mean energy is weighted by it, and a peak is a maximum that stands out by 3% of the highest. An initial-state shift is the depth of r²SCAN's 1s level with no hole, less the mean in the perfect cell. For that, the levels of the half of the atoms that lie furthest from the defect are aligned with the perfect cell's. The O is the hydroxyl's, or at a vacancy the one within 4 Å whose level the vacancy changes most, up or down. It's compared with the O at the same site of the perfect film. A film's spectrum would be the mean over all its O. The initial-state shifts aren't corrected for the charged defect's periodic images or background. In, Ga and Zn count as bonded to O within 2.65, 2.35 and 2.5 Å, and to H within 2.45, 2.2 and 2.25, and H to O within 1.3. At three sites in r²SCAN with a whole hole, a 3×3×3 mesh in place of the four k-points changed the cross-section by 1% on average, and moved the edge and peaks by at most 0.1 eV, though a faint peak can come or go. No larger cell was tried, and no second code has repeated a spectrum. Six measured peaks of crystalline β-Ga₂O₃, In₂O₃ and Mg(OH)₂ were compared with our nearest ones. On the scale that we had fixed beforehand, from the highest peaks of ZnO and MgO, r²SCAN's with a whole hole were 1.0 eV off on average, or 30% of the peaks' spacing, which misses our bar of 15%. That matched different peaks of MgO, so after seeing the spectra we set the scale here on ZnO alone. On it the miss is 0.5 eV (15%) with a whole hole in either functional, which is no fresh test. Half a hole does as well on the oxides, but gives no separate first peak in the hydroxide. The heights weren't checked, and we found no measured spectrum of a film like these or of a defect. Sites with no such form, which can be most of them, give no value. Two sites that lead to one form count once, and a quantity is over those that have it in all its methods. The methods share their atoms, so they can agree on a difference that is only the sample's scatter."], "members": [{"member": "In:Ga:Zn = 2:0:1, cooled at 30 K/ps", "note": "Over 32 values, with a standard error of about 0.04. In 10, the form leaves a lasting rearrangement of the film. In 4, the form lies over another that a wider search found at its site. In 2, the form relaxes to another structure in HSE06.", "r²SCAN, whole hole": 539.27, "r²SCAN, half a hole": 539.88, "LAK, whole hole": 539.26}, {"member": "In:Ga:Zn = 2:1:1, cooled at 10 K/ps", "note": "Over 33 values, with a standard error of about 0.06. In 7, the form leaves a lasting rearrangement of the film. In 1, the form relaxes to another structure in HSE06. In 4, the form lies over another that a wider search found at its site.", "r²SCAN, whole hole": 539.36, "r²SCAN, half a hole": 540.03, "LAK, whole hole": 539.35}, {"member": "In:Ga:Zn = 2:2:1, cooled at 10 K/ps", "note": "Over 33 values, with a standard error of about 0.05. In 10, the form leaves a lasting rearrangement of the film. In 3, the form lies over another that a wider search found at its site.", "r²SCAN, whole hole": 539.44, "r²SCAN, half a hole": 540.13, "LAK, whole hole": 539.44}, {"member": "In:Ga:Zn = 2:3:1, cooled at 10 K/ps", "note": "Over 34 values, with a standard error of about 0.06. In 9, the form leaves a lasting rearrangement of the film. In 4, the form lies over another that a wider search found at its site. In 1, the form relaxes to another structure in HSE06.", "r²SCAN, whole hole": 539.46, "r²SCAN, half a hole": 540.17, "LAK, whole hole": 539.46}], "agreement": {"margin": 0.09, "all methods": {"on_each_member's_sign": {"agree": 4, "disagree": 0}, "on_each_pair's_order": {"agree": 3, "disagree": 0, "too_close_to_tell": 3}}, "r²SCAN, half a hole against r²SCAN, whole hole": {"on_each_member's_sign": {"agree": 4, "disagree": 0}, "on_each_pair's_order": {"agree": 3, "disagree": 0, "too_close_to_tell": 3}, "mean_difference": 0.67, "mean_absolute_difference_as_percent_of_the_mean_size": 0.1, "mean_absolute_difference_in_changes_between_members_as_percent_of_their_mean_size": 49.2}, "LAK, whole hole against r²SCAN, whole hole": {"on_each_member's_sign": {"agree": 4, "disagree": 0}, "on_each_pair's_order": {"agree": 3, "disagree": 0, "too_close_to_tell": 3}, "mean_difference": -0.005, "mean_absolute_difference_as_percent_of_the_mean_size": 0.0, "mean_absolute_difference_in_changes_between_members_as_percent_of_their_mean_size": 6.2}}}]}